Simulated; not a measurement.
{"formula": "Sr6CaHf(BO3)6", "space_group": "R-3", "property": "point defect", "of": {"defect": "Ca vacancy"}, "method": {"name": "r²SCAN supercell at one k-point, searched from several starting structures in PBEsol, corrected for its size, and set against HSE06's band edges", "program": "VASP 6.6.1, with our DFT code for the band edges and the permittivity, and pydefect 0.10.1 for the correction"}, "notes": ["Charges from +2 to −2 were calculated, in a supercell of 128 atoms whose images lie 12.3 Å apart. There, at one mean-value k-point, away from Γ, VASP relaxed 32 defect structures with PBEsol, and then, with r²SCAN, the best at each charge that the defect held. A relaxation stops, often at its first step in the second functional, once it is predicted to gain under 4 meV more in the first or 8 meV in the second, and that gain is counted. One that runs out of steps may have up to 50 meV left. The size correction (after Kumagai and Oba) uses a static permittivity of 11.5 to 11.7 by axis.", "The band edges are HSE06's, by our DFT code, 6.5 eV apart. Aligned by the mean electrostatic potential, HSE06's valence-band top lies 0.84 eV below r²SCAN's, and its conduction-band bottom 0.32 eV above r²SCAN's, whose gap is 5.30 eV with the supercell's settings. These values leave out spin–orbit coupling, which narrows the ground state's gap by 0.03 eV. Unless it is said below, a deep level stays put while those edges move, so its depth changes by that edge's shift.", "The remaining notes are on the crystal's structure and ground state.", "The gap in r²SCAN is typically 20 to 30% too narrow, by our tests."], "caution": "Some of these results are doubtful; see the notes after them.", "values": {"stable_charges": null, "transition_levels": null, "formation_energy_with_fermi_level_at_valence_band_top_eV": null, "formation_energy_with_fermi_level_in_mid_gap_eV": null}, "structure": {"cell": {"a": 12.291, "c": 9.325}, "sites": [["Sr", "18f", 0.0362, 0.4666, 0.3128], ["Ca", "3a", 0, 0, 0], ["Hf", "3b", 0, 0, 0.5], ["B", "18f", 0.0597, 0.1961, 0.2376], ["O", "18f", 0.0068, 0.2641, 0.1906], ["O", "18f", 0.0345, 0.8669, 0.1538], ["O", "18f", 0.0437, 0.1587, 0.3825]], "relaxed_in": "r²SCAN", "starting_structure": "a calculated one from the Materials Cloud three-dimensional crystals database, as copied in the data set Massive Atomic Diversity"}, "ground_state": {"method": "r²SCAN", "program": "our DFT code", "energy_above_hull_meV_per_atom": 0, "magnetic_order": "none"}, "notes_on_the_results": {"notes": ["The defect's levels aren't settled, since at a charge of +1 and 0 a run didn't finish or didn't settle.", "The study goes on without counting those runs of the defect, so none of the numbers below is settled. That leaves no calculated state at a charge of +1 and 0, though one there may be stable. It may lie far lower, so any formation energy below may be far too high, and any charge beyond those that were calculated is a guess. As the Fermi level rises through the gap, the defect's charge goes from 0 to −1, then −2. (0/−1) isn't settled: at a charge of 0, a state that holds its hole may be missing. (−1/−2) lies 1.98 eV above the valence-band top and 4.48 eV below the conduction-band bottom: its hole traps itself on a pair of O that were 2.41 Å apart. That comes from the closed shell's own orbital, counted from the band edge, which avoids the self-interaction that spreads such a carrier. This level moves with that edge, so HSE06's shift is no part of its depth. It isn't known whether the defect can turn positive.", "At a charge of −2, its 6 nearest O (at first 2.37 Å away) move about 0.3 Å outwards. At a charge of −1 the defect has the trapped hole. It is shared by two O, which close from 2.41 to 2.24 Å and hold 64% and 26% of its orbital.", "Formation energy, not settled: 0.99 eV with the Fermi level in mid-gap (5.26 eV or less at the valence-band top and −5.47 eV at the conduction-band bottom), under the conditions of growth that favour the defect most, with a chemical potential, counted from the element at 0 K, of −6.05 eV for Ca, in equilibrium with O₂ gas at 1000 K and 1 bar, solid Sr₃(BO₃)₂ from the Materials Project, solid SrHf(BO₃)₂ from OQMD and solid SrB₂O₄ from the Materials Project. Under the conditions that favour it least, it costs 3.59 eV more. Where the energy is below zero, the defect would form until it had moved the Fermi level.", "At a charge of −1 the defect can capture an electron from the conduction-band bottom, which frees 4.48 eV. Its luminescence isn't settled, since its levels aren't, so these numbers are only for information. The atoms then move, by 3.0 amu^½ Å in mass-weighted distance, and give 1.41 eV to phonons, so the emission peaks at 3.07 eV. Of that relaxation, 0.37 eV is the correction for the cell's size, mostly for the ions' polarisation beyond it. The motion and its forces are only those within the cell. By the forces that set off that motion, the phonons' mean energy is 82 meV, and so the Huang–Rhys factor is 17. That makes the band 0.80 eV wide at half its height in the cold, and 0.84 eV at 300 K. The two states' parabolas cross 1.7 eV up, which is the classical barrier to capture without light. Any error in HSE06's gap passes into these energies.", "At a charge of +2 and +1 at least one starting structure didn't settle, or rearranged the whole cell, and is left out. At a charge of 0 or above, the vacancy's holes can bond the anions around it in many ways. So further starting structures brought those anions together, or moved one towards the empty site. The most promising new structures, if any, were also relaxed in r²SCAN, and count where it finds them clearly lower. A still lower one isn't ruled out.", "These further numbers aren't settled. A state at a charge of +2 isn't counted, since this method can't put a further, loosely held hole on the same footing as the trapped first one. If it is counted, then by r²SCAN's own states, at +2, −1 and −2, without the trapped one, (+2/−1) lies 0.90 eV above the valence-band top."], "on_the_method": {"known_error": "This sort of defect wasn't checked systematically, but donors' levels deeper than 0.1 eV were 0.4 eV from measured ones on average, and anion vacancies' 0.6 eV; formation energies were 0.5 eV off for Schottky and Frenkel pairs, nearly all in halides, and a like calculation of neutral oxygen vacancies was 0.8 eV off."}}, "run_times": {"this_property": ["Our DFT code, HSE06 single point with band energies (32 atoms, 3×3×3 k-mesh, bands at 1 k-point): 1.8 min on 16 vCPUs (AMD EPYC).", "Our DFT code, r²SCAN single point with band energies (32 atoms, 54 k-points, bands at 4 k-points): 8 s on 16 vCPUs (AMD EPYC).", "Our DFT code, r²SCAN DFPT Γ-point phonons, permittivity and Born charges with their ground state (32 atoms, 3×3×3 k-mesh, further k-points of its own for the field's response): 65 s on 16 vCPUs (AMD EPYC).", "pydefect, finite-size charge corrections, 33 runs: 2 to 3 s each on 4 vCPUs, summing to 82 s.", "Its runs, timed or not, include those on the perfect crystal, and any on an element, but not those behind its hull of competing phases."]}}